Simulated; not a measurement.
{"material": "amorphous Hf₅₆Al₃₅Si₉ oxide", "nominal_atomic_percent": {"Al": 12.39, "Hf": 19.82, "O": 64.6, "Si": 3.19}, "how_its_cells_were_made": "The learned potential PET-MAD-S 1.6 cooled 6 melts of about 98 atoms (starting temperature 4100 to 4400 K) at 91 to 97 K/ps, with its pressure corrected to DFT's, to 45% of their starting temperature, and then to 300 K in a few ps. VASP, in r²SCAN+rVV10 without spin, then relaxed each glass's atoms and volume at 0 K. Springs kept the hot anions from pairing. So fast a quench leaves more disorder than a real glass has, and the composition may really crystallise or unmix.", "cell": "Number 1 of 6. One cell's values scatter about the glass's.", "atoms_in_the_cell": {"Al": 12, "Hf": 20, "O": 64, "Si": 3}, "structure": {"method": "A learned potential's quench, last relaxed in r²SCAN+rVV10 by our DFT code.", "cubic_cell_side_angstrom": 10.482, "positions_angstrom": {"Al": [[8.3, 4.73, 0.62], [1.88, 5.31, 4.31], [10.3, 0.08, 3.29], [0.56, 8.25, 5.22], [4.62, 3.8, 8.06], [2.37, 1.38, 8.65], [7.4, 2.82, 2.93], [8.12, 2.67, 8.78], [3.37, 7.53, 4.03], [5.48, 5.44, 3.76], [3.09, 4.31, 2.14], [5.26, 0.92, 9.15]], "Hf": [[7.97, 0.82, 0.69], [7.52, 10.35, 5.34], [6.76, 5.57, 8.26], [0.25, 2.14, 1.11], [1.79, 4.21, 9.75], [9.58, 8.41, 0.73], [10.0, 6.34, 8.84], [0.16, 5.38, 1.89], [2.54, 2.6, 5.49], [2.74, 10.26, 3.63], [10.3, 3.78, 6.43], [6.24, 2.79, 5.78], [4.61, 9.62, 6.64], [10.43, 0.68, 6.79], [5.41, 8.63, 10.38], [2.26, 7.45, 1.0], [1.82, 8.91, 8.47], [8.71, 5.94, 4.32], [3.08, 6.15, 6.89], [7.73, 8.74, 8.23]], "O": [[1.72, 2.2, 10.11], [6.63, 3.4, 7.62], [6.84, 9.45, 3.73], [5.79, 8.03, 1.74], [4.11, 6.06, 4.69], [6.85, 1.62, 9.55], [4.88, 0.29, 0.35], [9.65, 8.37, 9.08], [6.78, 3.95, 1.19], [2.85, 3.77, 3.84], [5.48, 4.57, 9.61], [6.38, 7.29, 9.28], [9.62, 10.3, 1.62], [4.13, 2.22, 8.79], [4.43, 2.85, 1.21], [3.58, 8.02, 10.07], [9.28, 1.75, 10.05], [0.15, 5.15, 3.98], [1.32, 6.94, 7.95], [0.37, 7.41, 1.96], [0.93, 9.3, 3.86], [6.53, 8.8, 6.45], [2.98, 0.68, 5.4], [7.67, 9.41, 10.42], [8.58, 4.63, 5.8], [3.42, 4.81, 0.4], [8.9, 2.16, 2.19], [1.66, 2.33, 7.34], [5.09, 5.51, 7.18], [8.15, 4.43, 9.29], [0.43, 2.25, 5.29], [1.78, 4.66, 5.98], [0.89, 0.25, 8.56], [8.6, 10.24, 7.2], [1.2, 1.06, 2.7], [6.5, 1.48, 2.01], [4.0, 8.96, 4.8], [3.55, 8.04, 7.33], [4.83, 5.15, 2.17], [8.32, 6.74, 7.68], [7.46, 1.8, 4.5], [9.04, 6.38, 0.22], [8.66, 5.06, 2.45], [0.24, 4.53, 8.28], [1.1, 5.97, 10.45], [1.17, 8.8, 0.02], [1.93, 7.06, 5.05], [3.04, 4.67, 8.29], [1.47, 3.72, 1.65], [3.37, 10.41, 8.23], [6.72, 6.72, 3.87], [9.94, 3.97, 0.53], [9.47, 0.09, 4.83], [8.41, 7.9, 2.36], [9.21, 2.34, 7.38], [4.1, 0.91, 2.84], [4.33, 3.19, 6.27], [6.37, 3.95, 4.04], [9.51, 7.48, 5.15], [2.29, 5.92, 2.62], [3.11, 8.47, 2.54], [5.79, 9.78, 8.62], [0.88, 9.28, 6.59], [5.84, 0.85, 6.25]], "Si": [[5.16, 4.31, 0.72], [4.94, 1.36, 1.6], [6.92, 8.08, 2.9]]}}, "density": {"method": "The volume that VASP's r²SCAN+rVV10 gave after the learned potential's quench.", "known_error": "It was 4% from the measured density (root mean square) in 45 oxide glasses and dense films.", "g_per_cm3": 7.21}, "thermal_conductivity": {"method": "Calculated by the harmonic theory of Allen and Feldman, in r²SCAN+rVV10 without spin, by our plane-wave PAW DFT code. That relaxed the cell's atoms again at its volume, to 0.003 eV/Å, and found its force constants by perturbation theory, at 500 eV and Γ. They were interpolated to 4×4×4 wavevectors, with the long-ranged forces of the Born charges. A mode's diffusivity sums its couplings to the others by the heat flux, and we gave that sum's delta function a Gaussian's standard deviation of 1.3 meV, which is four spacings of the lower half of the modes. The modes have Bose–Einstein statistics, and the structure is frozen at every temperature. Anharmonicity, the long free paths of sound waves, any electrons' heat and a film's interfaces are left out.", "known_error": "It usually reads low, and it failed its check on films. For about 55 bulk oxide glasses at room temperature, it gave a median 0.8 of the measured value, and 0.65 to 1.1 for eight in ten. About a quarter of those were measured as diffusivities, which we multiplied by our own heat capacities. For 19 oxide and nitride films the median was 0.8 too, but that range was 0.5 to 1.6, and it predicted the changes between one laboratory's films no better than assuming none. In–Zn and In–Ga–Zn oxides read 0.45 to 0.75, and no oxide of Hf or Zr could be checked. Other temperatures are nearly unchecked, and the cold values can be much lower still, as Si₃N₄'s was at 100 K.", "at_300_k_w_per_m_k": 0.825, "along_x_y_and_z_at_300_k_w_per_m_k": [0.844, 0.856, 0.774], "by_temperature_w_per_m_k": {"100 K": 0.369, "150 K": 0.529, "200 K": 0.656, "250 K": 0.753, "300 K": 0.825, "400 K": 0.917, "500 K": 0.97, "600 K": 1.0}}, "dielectric_response": {"method": "Perturbation theory in r²SCAN+rVV10 by our DFT code, on a shifted 2×2×2 mesh, with the ions' part from the harmonic modes at Γ. One soft mode can dominate that part in a cell.", "known_error": "These weren't themselves checked against measurements. In 356 oxide cells both constants were a median 2% above those of a method in VASP, whose static constant erred by about 25% against measured oxides. That one was 1.6 to 1.8 times too high for five of nine films with much La or Zr, and only 0.4 to 0.6 of the four highest measured constants, those of Nb₂O₅, SrTa₂O₆, LaLuO₃ and a bismuth borate.", "electronic_dielectric_constant": 3.76, "static_dielectric_constant": 17.0, "mean_born_charges_e": {"Al": 3.01, "Hf": 4.77, "O": -2.23, "Si": 3.72}}, "run_times": ["r²SCAN+rVV10 relaxation, perturbation theory with a field and Allen–Feldman sums in our DFT code (99 atoms): 677 s on 16 vCPUs (AMD EPYC)."]}